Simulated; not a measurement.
{"formula": "Sr2CuRuO6", "space_group": "I4/m", "property": "Mössbauer parameters", "of": {"nucleus": "99Ru"}, "method": {"name": "r²SCAN", "program": "dft", "known_error": "In our tests its isomer shifts missed 11 measured ones by 0.06 mm/s on average, of a range of 1.9."}, "notes": ["The parameters are for atoms at rest. Velocities are for the γ ray of 89.4 keV. They are calculated without the U, on the structure and in the magnetic order that r²SCAN+U gave. The coupling is eQVzz, for the excited level's tabulated quadrupole moment Q of +231 mb (Stone, IAEA, INDC(NDS)-0833, 2021).", "The hyperfine field rests on the calculated magnetic order, leaves out its orbital and dipolar parts, which can be as large, and isn't given as a value. In our tests on two oxides, with parallel spins, it was 0.9 and 2.9 times the measured one.", "The isomer shift is against Ru metal, from the density at the nucleus by a straight line that is fitted to the measured shifts of 11 sites. Four of those are complex ions, which we calculated in salts of our own choice. We haven't compared this nucleus's calculated couplings with measured ones.", "The gradients are those of the magnetic state, whose order, uneven filling of the orbitals or slight distortion can give a site a gradient or an asymmetry that the structure's symmetry forbids.", "The gradient at Ru depends on how its open d shell is filled, which spin–orbit coupling, left out here, can change. In our tests on four salts of Fe with nearly degenerate d orbitals, the splittings were mostly 1.6 to 3 times too large.", "The remaining notes are on the crystal's structure and ground state.", "r²SCAN+U can choose the wrong magnetic order, or give one to a crystal that really has none."], "caution": "The crystal's structure or ground state is in some doubt; see the notes after the results.", "values": {"sites": {"Ru": {"isomer_shift_mm_per_s": 0.25, "quadrupole_coupling_mm_per_s": -0.38, "Vzz_1e21_V_per_m2": -4.89, "asymmetry": 0, "Vzz_axis": "along c (towards a neighbouring O)", "contact_hyperfine_field_T": null}}}, "structure": {"cell": {"a": 5.344, "c": 8.506}, "sites": [["Sr", "4d", 0, 0.5, 0.25], ["Cu", "2a", 0, 0, 0], ["Ru", "2b", 0, 0, 0.5], ["O", "4e", 0, 0, 0.2728], ["O", "8h", 0.1992, 0.3076, 0]], "relaxed_in": "r²SCAN+U (U = 3 eV on Cu)", "starting_structure": "a calculated one from the Open Quantum Materials Database"}, "ground_state": {"method": "r²SCAN+U", "program": "dft", "energy_above_hull_meV_per_atom": 15, "magnetic_order": "ferrimagnetic"}, "notes_on_the_results": {"notes": ["At Ru the calculation gives a contact hyperfine field of −43.5 T, counted as positive along the crystal's net spin moment.", "By Löwdin's projections, Ru's d orbitals hold 5.94 electrons, and dxy + dx²−y² − (dxz + dyz)/2 − dz² is −0.11, with z along the axis of Vzz. These counts move charge from anions to cations, so they compare only between sites with like neighbours, and to about 0.03 electron. A positive imbalance makes Vzz more positive, but uneven p orbitals, which aren't counted, often outweigh it.", "The remaining notes are on the crystal's structure and ground state.", "The crystal's relaxation began in space group P-1 with 10 atoms in the primitive cell, and ended within 0.03 Å of the higher symmetry of space group I4/m.", "The electrons with a U may settle in several states, and this is the lowest that a search found in this cell.", "The crystal comes out as a metal with its U, which suits insulators: a U favours moments, and an order of charges or orbitals that would open a gap can be missed.", "The ground state leaves out spin–orbit coupling, which is strong on Ru, and can change or remove the moments, and with them the order and any gap."]}, "run_times": {"this_property": ["r²SCAN single point (10 atoms, 80 k-points, spin-polarised): 50 s on 4 vCPUs (AMD EPYC).", "r²SCAN single point, 2 runs (10 atoms, 9×9×9 k-mesh, spin-polarised): 88 s to 1.7 min each on 16 vCPUs (AMD EPYC).", "r²SCAN single point with electric field gradients, 2 runs (10 atoms, spin-polarised): 3.0 min (1,584 k-points) and 6.3 min (15×15×15 k-mesh) on 16 vCPUs (AMD EPYC).", "Together these used 3.4 vCPU-hours."]}}